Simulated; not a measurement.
{"defect": "a dangling bond on Si, backed by three Si (a model of the Pb1 centre)", "passivant": "H", "place": "1.1 Å into the Si from interface 2, Si(001) under Si₄O₅N₂", "stack": "Si₄O₅N₂ on Si(001)", "series": ["one dangling bond's passivants (at H122, a dangling bond on Si, backed by three Si (a model of the Pb1 centre)) in a stack of Si₄O₅N₂ on Si(001), by the passivant", "H on the dangling bonds in a stack of Si₄O₅N₂ on Si(001)"], "model": "The clean cell has 236 atoms and is 11.5 × 11.5 Å in the plane. It repeats 18 Å of Si and 11 Å of amorphous Si₄O₅N₂, with no vacuum. In the plane the Si has r²SCAN's lattice constant (a = 5.444 Å). The film is one small, fully bonded network of about 2.4 g/cm³, which stands in for the glass. The channel's atoms with one, two and three bonds to O or N number 4, 4 and 1 at interface 1, and 4, 5 and 3 at interface 2. The cell is one of 48 networks that were annealed by switching bonds under a model of springs, with six H atoms on chosen sorts of site. The learned potential PET-MAD relaxed the lowest, and r²SCAN chose among eight for a low energy, a clean gap, a small field in the channel and a usual density. The cell was aged until 47 anneals and pushes with PET-MAD proposed nothing that r²SCAN put 0.01 eV lower. r²SCAN then relaxed its atoms and its period. A real interface has many local structures, and this is only one.", "method": "Plane-wave PAW DFT in our DFT code, with waves that fade out about a cutoff of 510 eV and end at 561, the one k-point (¼, ¼, ¼) and 0.01 eV of Gaussian smearing. The meta-GGA r²SCAN and the screened hybrid HSE06 each relaxed all the atoms, at a fixed lattice. The learned potential PET-MAD, which knows no charge, relaxed 11 starts of the bare defect and 13 with the passivant, and proposed their forms. Rough neutral single points, and then the relaxed states' orbitals, suggested which charges could be stable with the Fermi level between about -1.6 and 2.7 eV on HSE06's scale below. No charge past ±4 was tried, nor past ±2 in a cell that differs from the clean one only by an O atom or an added H. r²SCAN relaxed the likeliest forms, and any that were built by rule, with the charge +1, 0 or −1 when bare and 0 with the passivant. In each charge that the passivated one held, it also relaxed any new form among the lowest two that another learned potential found from those forms and 32 or more distortions. HSE06 relaxed the lowest of them, and further starts. Each charge's lowest state was then solved again with a free spin and a search for lower electronic states. A charge counts only if it stays at the defect, and its periodic images are removed by this study's own solution of Komsa and Pasquarello's model for layered dielectrics. The single points are only of the charges that HSE06 holds. So small a cell can't show a shallow level. A layer's band edges are calculated apart, in the same functional on a k-mesh, and lined up by the potential at its inner atoms. They are the bulk material's, and lack a thin layer's confinement, though a monolayer's are those of the lone sheet. A crystal's have r²SCAN's shift from spin–orbit coupling, which nothing else has, and a glass's lie in the tails of its bands. No energy has vibrations or temperature.", "known_errors": "Against 10 measured activation energies of H₂'s reaction with dangling bonds and of the H's loss, with zero-point terms, HSE06 was 0.35 eV off on average (16% of their size). That missed our marks, but beat predicting no change between like cases. The others' mean misses were: HISS 0.36 eV (17%), r²SCAN 0.39 eV (18%). At the Si and Ge of a channel, its barriers counted from H₂ in the gas were on average 0.33 eV too low (21%), and its energies to free an H atom 0.48 eV too high (18%). Some of the measured barriers count from H₂ dissolved in the oxide, which could move that first error by 0.1 eV (6%) either way. Those are all in Si, SiGe, SiC or SiO₂, and no other material's, passivant's or step's energy was checked. r²SCAN's anharmonic X–H stretches were on average 2.6% from 12 measured ones, some of them on free surfaces. That failed our check, as it did no better between like cases than predicting no change. Against 10 measured levels of dangling bonds at Si and SiC under SiO₂, HSE06 was 0.58 eV off on average (28% of the gap). That failed our check, as it did no better between like cases than predicting no change. On Si its +1/0 levels were on average 0.31 eV too low (28%), and its 0/−1 levels 0.13 eV too high (12%). On SiC those of a C adatom over a second-layer C, which may not be the measured centre, were 2.01 eV too high (62%). Against 46 measured levels of main-group defects in bulk crystals, placed in the middle of such stacks' channels, HSE06 gave a value for 43, and was 0.13 eV off on average (7% of the gap). That missed our marks, but beat predicting no change between like cases. Against 24 measured levels of transition metals placed likewise, HSE06 was 0.18 eV off on average (13% of the gap). That passed our check. Against 9 measured levels in insulators, which are less surely assigned, HSE06 gave a value for 7, and was 0.54 eV off on average (8% of the insulator's calculated gap), mostly too low. That missed our marks, but beat predicting no change between like cases. Against 36 measured valence offsets at insulators, HSE06 was 0.73 eV off on average (36% of their size), mostly too low. That missed our marks, but beat predicting no change between like cases. HSE06's isotropic hyperfine couplings were a median of 22% from 9 measured ones. That missed our marks, but beat predicting no change between like cases. A 4×4 k-mesh moved r²SCAN's formation energies of seven defects by up to 0.03 eV (about 1%) in a stack on Si that is 12 Å wide, and a Si vacancy's by 0.18 eV (about 5%) in one of 11 Å. The search for forms had one round unless the method says two, and it can miss a lower one, above all in a glass. After one round, a harder search put some charge over 0.1 eV lower in r²SCAN in 18 of 70 random defects, by 0.55 eV on average (19% of those formation energies) and up to 1.3. After two, a third round did so in 8 of 50 others, by 0.47 eV on average (23% of those formation energies) and up to 1.0. A state with fewer than two unpaired electrons had our DFT code's light search for lower electronic states, and its standard one lowered none of 180 such states. In 139 defects, VASP's r²SCAN levels on the same structures differed by 0.02 eV on average (0.8% of the first layer's HSE06 gap). In 73 cases drawn at random, a wider search from another seed found a passivated form over 0.1 eV lower in r²SCAN for 21, by up to 3.44 eV (74% of its binding energy). In 69 cases, VASP's r²SCAN binding energy on the same structures differed by 0.03 eV on average (0.5%).", "notes": ["The passivated site is the clean stack's own, which was built round this H.", "In each charge the search preferred forms in which the passivant stays as a cap on that atom. One with other bonds can be lower.", "The lone interstitial: In HSE06's charge +1 it brings the new bonds Si75–H237 and Si84–H237. In HSE06's charge −1 it brings the new bond Si75–H237.", "Bare: At a level outside the gap of Si, one of the two charges would in time give its carrier to those bands. It stays at the defect here, since this thin cell's gap is wider or its own atoms hold it.", "With the passivant: No other charge was run, as no form had an orbital at the defect that could take one in that range. This cell can't show a shallow level.", "The interstitial H that some binding energies count from isn't at the named place in every charge. In HSE06 its charge −1 lies 7.4 Å into the Si."], "conventions": "Edges, levels and orbitals count from each functional's own valence edge of Si, where that layer comes nearest to the bare defect, though a lone interstitial inside that layer counts from the edge at its own place. A built-in field makes that edge vary with depth, which moves any energy that changes the charge. A binding energy is what it takes to remove the passivant, and a reaction energy is negative where passivation gives energy off. An energy at an edge or at mid-gap has the Fermi level there in Si, and each defect in its lowest held charge. Atoms keep their numbers in the clean stack, added ones follow those, and z runs across the layers. Each near atom is at its periodic image nearest the defect, so a bond may cross the cell's edge. An IAO charge is an atom's charge in our DFT code's intrinsic atomic orbitals.", "band_edges_eV": {"HSE06": {"Si": {"valence": 0.0, "conduction": 1.13}, "amorphous Si₄O₅N₂": {"valence": -2.21, "conduction": 3.79}}, "HISS": {"Si": {"valence": 0.0, "conduction": 1.41}, "amorphous Si₄O₅N₂": {"valence": -2.54, "conduction": 4.32}}, "TASK": {"Si": {"valence": 0.0, "conduction": 1.0}, "amorphous Si₄O₅N₂": {"valence": -2.13, "conduction": 4.49}}, "r²SCAN": {"Si": {"valence": 0.0, "conduction": 0.76}, "amorphous Si₄O₅N₂": {"valence": -1.8, "conduction": 3.23}}, "G₀W₀ from HSE06, in the bulk crystal, on HSE06's scale, with no like correction to the defect's levels": {"known_error": "G₀W₀'s edges aren't shown to be better than the hybrids'. It has no vertex terms or vibrations, its gap of Si is 1.41 eV, or 26% over the 1.12 measured at room temperature, and a start from r²SCAN made seven crystals' gaps 6 to 15% narrower.", "Si": {"valence": -0.55, "conduction": 0.86}}}, "binding_energy_eV": {"against a free H atom": {"with both in charge 0": {"HSE06": 3.33, "HISS": 3.4, "r²SCAN": 3.35}, "at the valence edge": {"HSE06": 3.2, "HISS": 3.18, "r²SCAN": 3.35}, "at mid-gap": {"HSE06": 3.33, "HISS": 3.4, "r²SCAN": 3.35}, "at the conduction edge": {"HSE06": 3.33, "HISS": 3.4, "r²SCAN": 3.35}}, "against interstitial H, as found at one place 5.5 Å into the Si": {"at the valence edge, where HSE06 gives that the charge +1": {"HSE06": 1.65, "r²SCAN": 1.92}, "at mid-gap, where HSE06 gives that the charge +1": {"HSE06": 2.34, "r²SCAN": 2.3}, "at the conduction edge, where HSE06 gives that the charge −1": {"HSE06": 2.31, "r²SCAN": 2.37}}}, "reaction_energy_at_mid-gap_eV": {"exchanging atoms with H₂ molecules": {"HSE06": -1.06, "HISS": -1.14, "r²SCAN": -1.01}}, "effect on the gap of Si": {"bare, it has a deep level in the gap; with the passivant, it is neutral across the gap": ["HSE06", "HISS"], "bare, it is neutral across the gap; with the passivant, it is neutral across the gap": ["r²SCAN"]}, "lowest_held_charges_as_the_Fermi_level_rises_through_that_gap": {"bare": {"HSE06": ["+1", "0"], "HISS": ["+1", "0"], "TASK": ["0", "−1"], "r²SCAN": ["0"]}, "passivated": {"HSE06": ["0"], "HISS": ["0"], "r²SCAN": ["0"]}}, "charge_transition_levels_eV": {"bare": {"+1/0": {"HSE06": 0.13, "HISS": 0.22, "TASK": -0.18, "r²SCAN": -0.15}, "0/−1": {"HSE06": 1.13, "HISS": 1.47, "TASK": 0.98, "r²SCAN": 0.88}}, "passivated": "No deep level was found."}, "agreement_of_the_functionals": {"spread_of_the_binding_energy_at_mid-gap": "0.07 eV, or 2% of HSE06's binding energy", "all_give_the_reaction_with_the_elements_one_sign": true, "all_give_one_effect_on_the_gap": false}, "bare_at_mid-gap_in_HSE06": [{"charge": "0", "net_spin_moment_mu_B": 1, "atoms": [{"atom": "Si2", "bonds_angstrom": {"Si10": 2.317, "Si11": 2.323, "Si3": 2.325}, "bond_angles_degrees": [105.4, 107.0, 115.4], "iao_charge": -0.07, "iao_charge_in_the_clean_stack": 0.04}], "largest_move_of_a_host_atom_angstrom": {"within 5 Å": 0.08, "beyond": 0.15}, "hirshfeld_spins": {"Si2": 0.56}, "hyperfine_couplings_MHz": [{"atom": "Si2", "isotope": "Si-29", "isotropic": -356.7, "principal_values": [-499.3, -286.6, -284.4]}, {"atom": "Si23", "isotope": "Si-29", "isotropic": -32.0, "principal_values": [-38.1, -30.1, -27.7]}, {"atom": "Si22", "isotope": "Si-29", "isotropic": -23.8, "principal_values": [-32.9, -19.4, -19.0]}, {"atom": "Si3", "isotope": "Si-29", "isotropic": -20.6, "principal_values": [-28.6, -17.8, -15.4]}], "localised_orbitals": [{"eV": -0.15, "spin": "up", "filling": 1.0, "share_on_the_near_atoms": 0.67, "largest_shares": {"Si2": 0.33, "Si10": 0.06, "Si11": 0.05}}], "included_correction_for_periodic_images_eV": 0.0}], "passivated_in_HSE06": [{"charge": "0", "net_spin_moment_mu_B": 0, "atoms": [{"atom": "Si2", "bonds_angstrom": {"H122": 1.471, "Si3": 2.328, "Si10": 2.329, "Si11": 2.342}, "bond_angles_degrees": [101.8, 104.5, 107.4, 110.2, 114.0, 117.4], "iao_charge": 0.04, "iao_charge_in_the_clean_stack": 0.04}, {"atom": "H122", "bonds_angstrom": {"Si2": 1.471}, "iao_charge": -0.07, "iao_charge_in_the_clean_stack": -0.07}], "distances_across_the_defect_angstrom": {"Si2–H122": 1.47}, "largest_move_of_a_host_atom_angstrom": {"within 5 Å": 0.0, "beyond": 0.0}, "included_correction_for_periodic_images_eV": 0.0, "near_atoms_angstrom": {"Si2": [0.26, -0.11, 0.68], "H122": [-0.26, 0.11, -0.68], "Si3": [2.56, -0.16, 0.32], "Si10": [-0.2, 1.73, 2.03], "O233": [-2.65, -0.41, -0.2], "Si11": [-0.22, -2.17, 1.68], "O208": [0.33, -0.11, -3.01], "O232": [2.9, 0.72, -0.98], "Si172": [-2.56, -0.67, -1.8], "N133": [-1.48, -1.93, -2.22], "O214": [-2.12, 0.73, -2.5], "O121": [3.13, -1.67, 0.25], "Si159": [-0.13, -1.63, -3.26], "O195": [1.48, 2.19, -2.56], "O120": [3.54, 0.38, 1.5], "Si166": [0.72, 1.32, -3.68], "O228": [1.0, -2.71, -2.84], "Si23": [1.63, -2.14, 3.16], "Si22": [1.67, 1.87, 3.39]}}], "hydrogen's_vibrations_in_r²SCAN": {"charge": "0", "stretches_with_only_that_bond's_atoms_moving_per_cm": [{"bond": "Si2–H122", "length_angstrom": 1.471, "with_H": {"harmonic": 2298, "anharmonic_fundamental": 2238}, "with_D": {"harmonic": 1653, "anharmonic_fundamental": 1622}}], "harmonic_modes_of_its_H_with_all_other_atoms_held_per_cm": [593, 731, 2265], "their_zero_point_energy_eV": {"H": 0.222, "D": 0.157}}, "run_times": ["r²SCAN relaxation in our DFT code, 44 runs (235 to 237 atoms): 60 to 641 s each on 16 vCPUs (AMD EPYC, AMD EPYC 9755, AMD EPYC 9R45, Intel Xeon, Intel Xeon 6975P-C).", "search of the defect's forms with the learned potential PET-MAD, 4 runs (235 to 237 atoms): 201 to 343 s each on 16 vCPUs (AMD EPYC, Intel Xeon).", "r²SCAN single point with a search for lower states in our DFT code, 8 runs (235 to 237 atoms): 84 to 255 s each on 16 vCPUs (AMD EPYC, Intel Xeon).", "r²SCAN rough single points on the proposed forms in our DFT code, 10 runs (235 to 237 atoms): 51 to 181 s each on 16 vCPUs (AMD EPYC, AMD EPYC 9R45, Intel Xeon, Intel Xeon 6975P-C).", "HSE06 relaxation in our DFT code, 8 runs (235 to 237 atoms): 206 to 1,183 s each on 16 vCPUs (AMD EPYC, AMD EPYC 9755, Intel Xeon).", "HSE06 single point with a search for lower states in our DFT code, 4 runs (235 to 236 atoms): 29 to 35 s each on one H200.", "HISS single point with a search for lower states in our DFT code, 4 runs (235 to 236 atoms): 45 to 52 s each on one H200.", "TASK single point with a search for lower states in our DFT code, 4 runs (235 to 236 atoms): 90 to 151 s each on 16 vCPUs (AMD EPYC).", "relaxations with a learned potential, and not DFT, 7 runs (236 to 237 atoms): 5 to 8 s each on one shared H100.", "HSE06 single point with a search for lower states in our DFT code, 4 runs (236 to 237 atoms): 562 to 1,080 s each on 32 vCPUs (AMD EPYC, Intel Xeon).", "HISS single point with a search for lower states in our DFT code (236 atoms): 1,396 s on 32 vCPUs (Intel Xeon).", "r²SCAN displacements of hydrogen in our DFT code (236 atoms): 536 s on 16 vCPUs (Intel Xeon)."]}